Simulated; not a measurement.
{"what": "One Ar atom of 50 eV hits bare Ru(0001), after adding 15.9 O per nm², along the normal, as an ion from a plasma would", "aimed_at": "point 1 of an evenly scattered sequence", "series": "Other records change one of the energy, the projectile, the angle, the aim and the surface.", "method": "Born–Oppenheimer dynamics on r²SCAN forces from plane-wave PAW DFT in VASP, at a cutoff of 400 eV, with the PAW files Ru_sv_GW, O_GW_new and Ar_GW, the Γ point, Gaussian smearing of 0.2 eV and no dipole correction. Our script moved the atoms by velocity Verlet, with a varying time step. The slab was relaxed in r²SCAN, to forces of 0.02 eV/Å, and starts at rest, with no thermal or zero-point motion. The Ar arrives as a neutral atom with 50 eV far from the surface, and stands for an ion that has been neutralised on its way in. The atoms at the slab's back are on weak springs, with friction and a mass of at least 16 daltons, so that they take up the shock as a deep solid would. Atoms over 5.3 Å to the side of the first contact have a weaker friction, which takes up what would have spread sideways, unless the projectile has touched them or they're off their sites. Spin-polarised states are tried as atoms come loose, but only for H and for those with two or more unpaired electrons when free, and not always for fast ones, which can be taken out from 1 Å beyond a bond's length. If a trial's state is lower, and the atom or group that gains the moment is loose, that gets the difference back as motion, having been pulled back by too high a state. Otherwise the difference is lost. Whatever comes clear of the slab is taken out of the cell, and its energy is corrected for the rest of its way by calculating it and the slab apart. The run ends 60 fs after the last atom had 1 eV or was on its way out, or at a limit of time or steps. It goes on for up to 510 fs after the hardest collision while a halogen, or a projectile heavier than He, is driven in and most of the energy is potential, since it may then rebound. If a bond has changed, an atom other than H is over 2 Å from its place, or the slab has gained or lost an atom, it's then relaxed with its back held, which is a sudden quench. Any fall to another spin state that VASP made by itself, between trials, counts in the total's error.", "surface": "The slab was cut from the bulk crystal, with 5 atomic layers. The lowest 2 are held at the bulk's places. The modified layer is the lowest of 24,346 structures that a search on learned potentials tried, of which r²SCAN+rVV10 in our DFT code relaxed and ranked the best. It needn't be the form that a plasma leaves. For this impact it was repeated sideways, to 2.33 times the area. The cell is Ru₁₄₀O₂₈, over 176 Å², and 9.8 Å thick. Here only 28 atoms count as its back, and the rest are free.", "known_errors": "This is one trajectory, and no yield or mean. The first collision changes smoothly with the aim and the energy, but what leaves and what damage stays can change wholly with a shift of a few tenths of an Å, as a real surface's vibrations would bring. The surface is undamaged, where one under a plasma is soon disordered. The electrons stay in their ground state, so an ion's neutralisation energy and any heating of the electrons are left out. Along the part of its path that lies no more than 1 Å outside the slab, Lindhard and Scharff's formula puts the projectile's loss to them at 1.5 eV (3% of its energy), which is only a rough guide for so slow an atom. The usual cells' sizes and frictions were tested with the learned potential NEP89 and a ZBL repulsion, on 780 impacts of Ar at 25 to 75 eV on 13 surfaces, against cells of about 800 to 1,500 atoms, which for the amorphous ones were wider but no deeper. The projectile's fate was the same in 97%, and the energy that it kept differed by a mean 0.4% of the impact's. Where either cell lost an atom off its top, both lost as many in about 70%. The counts of broken bonds differed by 28% of their mean. This sort of impact hasn't been checked against measurements.", "depths": "Depths count down from the host's top, which is the highest atom of its own elements in the slab at rest, outside any loose molecule, and are negative above that. Bonds are judged by distance.", "first_atoms_near_the_line_of_flight_in_r²SCAN": [{"atom": "O", "depth_Å": -1.2, "off_the_line_by_Å": 0.79, "bonded_to": "3 Ru", "its_shortest_bond_Å": 1.97, "Bader_charge_e": -0.75}, {"atom": "Ru", "depth_Å": 0.0, "off_the_line_by_Å": 0.77, "bonded_to": "9 Ru and 3 O", "its_shortest_bond_Å": 1.97, "Bader_charge_e": 0.74}, {"atom": "Ru", "depth_Å": 2.21, "off_the_line_by_Å": 0.79, "bonded_to": "12 Ru", "its_shortest_bond_Å": 2.66, "Bader_charge_e": 0.0}, {"atom": "Ru", "depth_Å": 4.37, "off_the_line_by_Å": 0.77, "bonded_to": "12 Ru", "its_shortest_bond_Å": 2.63, "Bader_charge_e": 0.0}], "the_hardest_collision": {"about": "The step with the greatest force on the projectile, before anything had left. Its potential energy counts from the slab at rest and the projectile far away, and is a single point in each method on r²SCAN's structures. ", "fs": 25.8, "depth_Å": -1.26, "nearest_atom": "Ru", "distance_Å": 1.5, "r²SCAN_force_eV_per_Å": 70.2, "the_projectile's_kinetic_energy_eV": 2.61, "potential_energy_eV": {"r²SCAN": 32.67, "r²SCAN+rVV10": 32.41, "PBEsol": 31.22, "RPBE": 33.74}, "the_methods'_spread": "2.52 eV, which is 5% of the impact's energy"}, "afterwards": {"about": "The slab was relaxed in r²SCAN to forces of 0.03 eV/Å, which can leave a few tenths of an eV of strain. The lasting energy is that of this slab, and of each atom or group that was taken out, relaxed and at rest, over the untouched slab's and the free projectile's. The other methods' are single points on r²SCAN's structures. One k-point couples the damage to its periodic images, so each method's value includes +0.17 eV, by which a shifted 2×2 mesh changes r²SCAN's on the same structures.", "lasting_energy_eV (negative is downhill)": {"r²SCAN": 3.36, "r²SCAN+rVV10": 3.64, "PBEsol": 3.43, "RPBE": 2.04}, "methods_on_its_sign": "they agree", "starting_places_with_no_like_atom_within_1_Å": "2 O"}, "starting_structure": {"about": "36 atoms at and beneath the first contact, relaxed in r²SCAN. All places are in Cartesian Å, with x and y from the aim, and z from the host's top. The line of flight crosses x = y = 0 at z = 3.19.", "cell": [[14.014, -2.697, 0.0], [-4.671, 13.485, 0.0], [0.0, 0.0, 23.8]], "atoms": ["O 0.43 -0.66 1.20", "O -1.90 0.69 1.20", "O 0.43 2.04 1.20", "O -1.90 -2.01 1.20", "O 2.77 0.69 1.20", "O 0.43 -3.36 1.20", "O 2.77 -2.01 1.20", "O -1.90 3.38 1.20", "O -4.24 -0.66 1.20", "O 2.77 3.38 1.20", "O -4.24 2.04 1.20", "Ru -0.35 0.69 0.00", "Ru -0.35 -2.01 0.00", "Ru 1.99 -0.66 0.00", "Ru -2.68 -0.66 0.00", "Ru 1.99 2.04 0.00", "Ru -2.68 2.04 0.00", "Ru -0.35 3.38 0.00", "Ru 1.99 -3.36 0.00", "Ru -2.68 -3.36 0.00", "Ru 4.33 0.69 0.00", "Ru -0.35 -4.71 0.00", "Ru 4.33 -2.01 0.00", "Ru 0.43 -0.66 -2.21", "Ru -1.90 0.69 -2.21", "Ru 0.43 2.03 -2.21", "Ru -1.90 -2.01 -2.21", "Ru 2.77 0.69 -2.21", "Ru 0.43 -3.36 -2.21", "Ru 2.77 -2.01 -2.21", "Ru -1.90 3.38 -2.21", "Ru -4.24 -0.66 -2.21", "Ru 2.77 3.38 -2.21", "Ru -0.34 0.69 -4.37", "Ru -0.34 -2.01 -4.37", "Ru 1.99 -0.66 -4.37"]}, "run_times": ["r²SCAN relaxation in VASP (168 atoms): 18,063 s on 60 vCPUs (Intel Xeon).", "single points of a free atom or molecule in VASP, in several spin states (r²SCAN), 2 runs (1 to 2 atoms): 32 to 52 s each on 16 vCPUs (AMD EPYC).", "a leg of a r²SCAN trajectory in VASP, 10 runs (169 atoms): 12,197 to 22,612 s each on 60 vCPUs (Intel Xeon).", "single points in VASP (r²SCAN, r²SCAN+rVV10, PBEsol, RPBE), 3 runs (166 to 169 atoms): 2,717 to 4,513 s each on 60 vCPUs (AMD EPYC, Intel Xeon).", "single points of a free atom or molecule in VASP, in several spin states (r²SCAN, r²SCAN+rVV10, PBEsol, RPBE), 2 runs (1 to 2 atoms): 54 to 181 s each on 16 vCPUs (AMD EPYC, Intel Xeon).", "r²SCAN relaxation in VASP, after an impact (166 atoms): 4,031 s on 60 vCPUs (Intel Xeon).", "r²SCAN relaxation in VASP, after an impact (2 atoms): 105 s on 4 vCPUs (Intel Xeon).", "single point in VASP (r²SCAN), 2 runs (166 to 168 atoms): 5,789 to 7,947 s each on 60 vCPUs (AMD EPYC, Intel Xeon).", "r²SCAN single point in VASP, with Bader's charges by critic2 (168 atoms): 4,195 s on 60 vCPUs (Intel Xeon)."]}